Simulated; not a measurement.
{"property": "energy of a planar fault", "host": "ZnTe", "host_structure": "zinc-blende", "fault": "intrinsic stacking fault on (1 1 1)", "condition": "+3% of normal strain", "series": ["The intrinsic stacking fault on (1 1 1) in zinc-blende ZnTe, by normal strain"], "definition": "The energy is the excess over the perfect crystal, for each unit of the fault's area. The strain lies along the normal, with the plane's lattice held. Every functional's energy is at r²SCAN's constant normal stress, and counts the work done against that, which is most of the strain's effect, so their agreement on it says little.", "method": "r²SCAN, with plane waves and PAW, in a periodic cell of 28 atoms with no vacuum, and one fault in its 51 Å. The stacking defines the structure, so none was searched for. The atoms and the cell relaxed along the normal, keeping the threefold symmetry. The plane waves faded out smoothly about a cutoff of 360 eV, with Gaussian smearing of 0.01 eV, and energies are taken to zero width. It was relaxed on 6×6×1 k-points, and its energy is on 11×11×1. The DFT code's search for lower electronic states ran on each final structure, and included magnetic ones. HSE06, PBEsol and LDA repeated it as single points on r²SCAN's structures, at 300, 300 and 300 eV. The structures were scaled by 0.992 for PBEsol and 0.981 for LDA, which brings the pure host to that functional's own volume. HSE06 took the coarser mesh, and its energies add r²SCAN's change from that to the finer one. TASK gave band edges alone. There is no spin–orbit coupling, and no vibration or temperature. Neighbours are listed out to 3.23 Å, or to 1.22 times the nearest one's distance if that is more.", "known_errors": "Against measured intrinsic, I2 and single Shockley faults in 20 semiconductors, the median error was 10% (6 mJ/m²) in r²SCAN, 11% in HSE06, 18% in PBEsol and 29% in LDA. r²SCAN missed by a factor of 1.7 to 4.6 in ZnO, where it was low, and in GaN, InN, BeO, ZnS and ZnSe, where it was high. Other stackings' energies weren't checked. Cells half as long again moved 14 faults' energies by 1.2 mJ/m² (0.5%) on average, and at most by 9 (2.5%). The effect of strain or of carriers hasn't been checked against measurements.", "fault_energy_mJ_per_m2": {"r2SCAN": 15.4, "HSE06": 12.4, "PBEsol": 15.6, "LDA": 17.6}, "agreement": "The methods agree on the sign. They span 5.2, or 34% of their mean size.", "band_edges": {"about": "These are one-electron levels of the repeated cell, with no exciton. Each shift is from the perfect crystal's edge, aligned by the atoms' potentials midway between faults, and a narrowing over the gap means that the bands overlap. r²SCAN looked for the edges at the crystal's valleys and along lines of the plane's zone, and the other functionals took its best k-points, which are in the cell's first two reciprocal vectors. A share is a level's within 4 Å of a fault's middle, where 14% of the atoms lie. A level that the fault binds weakly or repels depends on the faults' spacing, and on the field that their steps of potential leave between them. A shift away from the gap comes from the repetition, and a lone fault has none. Against 12 measured falls of an exciton's energy at stacking faults, HSE06's narrowing had a median error of 23% (0.03 eV). It was within 15% for six of seven faults in 4H-SiC and 78% too large for the (4,1) fault, and 31 to 52% too small in GaN, ZnO and GaAs. Other boundaries' levels weren't checked. Cells half as long again moved five narrowings by 0.02 eV (14%) on average, and more than doubled 3C-SiC's, which is polar.", "HSE06": {"perfect_gap_eV": 2.009, "narrowing_eV": 0.003, "last_filled_level": {"shift_eV": 0.008, "share_near_a_fault": 0.24, "k_in_the_plane": [0.0, 0.0]}, "first_empty_level": {"shift_eV": 0.005, "share_near_a_fault": 0.13, "k_in_the_plane": [0.0, 0.0]}}, "r2SCAN": {"perfect_gap_eV": 1.575, "narrowing_eV": 0.001, "last_filled_level": {"shift_eV": 0.007, "share_near_a_fault": 0.22, "k_in_the_plane": [0.0, 0.0]}, "first_empty_level": {"shift_eV": 0.006, "share_near_a_fault": 0.13, "k_in_the_plane": [0.0, 0.0]}}, "TASK": {"perfect_gap_eV": 2.436, "narrowing_eV": 0.0, "last_filled_level": {"shift_eV": 0.006, "share_near_a_fault": 0.21, "k_in_the_plane": [0.0, 0.0]}, "first_empty_level": {"shift_eV": 0.006, "share_near_a_fault": 0.12, "k_in_the_plane": [0.0, 0.0]}}, "agreement_on_the_narrowing": "Every method is within 0.01 of zero."}, "rise_in_an_electron's_potential_energy_across_the_fault_towards_the_cation_face_eV": {"r2SCAN": -0.013, "HSE06": -0.008, "PBEsol": -0.018, "LDA": -0.024}, "at_the_fault_r2SCAN": {"energy_for_each_cell_of_the_plane_meV": 15.6, "area_of_that_cell_ang2": 16.19, "on_the_coarser_mesh_mJ_per_m2": 15.2, "expansion_along_the_normal_ang": 0.025, "layers_by_cubic_or_hexagonal_stacking": "cccccchhcccccc", "nearest_inequivalent_atoms": [{"element": "Te", "height_ang": -4.12, "stacking": "cubic", "neighbours_ang": "3 Zn at 2.668, 1 Zn at 2.697", "bader_charge_e": -0.62}, {"element": "Zn", "height_ang": -3.18, "stacking": "hexagonal", "neighbours_ang": "3 Te at 2.668, 1 Te at 2.706", "bader_charge_e": 0.62}, {"element": "Te", "height_ang": -0.47, "stacking": "hexagonal", "neighbours_ang": "3 Zn at 2.669, 1 Zn at 2.706", "bader_charge_e": -0.62}, {"element": "Zn", "height_ang": 0.47, "stacking": "hexagonal", "neighbours_ang": "3 Te at 2.669, 1 Te at 2.704", "bader_charge_e": 0.62}, {"element": "Te", "height_ang": 3.18, "stacking": "hexagonal", "neighbours_ang": "3 Zn at 2.668, 1 Zn at 2.704", "bader_charge_e": -0.62}, {"element": "Zn", "height_ang": 4.12, "stacking": "cubic", "neighbours_ang": "3 Te at 2.668, 1 Te at 2.696", "bader_charge_e": 0.62}]}, "perfect_crystal_r2SCAN": {"space_group": "F-43m (216)", "unstrained_cell_to_which_the_indices_refer": {"a_ang": 6.114, "b_ang": 6.114, "c_ang": 6.114, "alpha": 90.0, "beta": 90.0, "gamma": 90.0}, "bulk_modulus_at_fixed_shape_and_sites_GPa": 50, "unstrained_gap_eV": 1.8, "stress_xx_yy_zz_GPa_tension_positive": [0.7, 0.7, 2.7], "atoms": [{"element": "Te", "neighbours_ang": "3 Zn at 2.667, 1 Zn at 2.698", "bader_charge_e": -0.62}, {"element": "Zn", "neighbours_ang": "3 Te at 2.667, 1 Te at 2.698", "bader_charge_e": 0.62}]}, "structure_r2SCAN": {"space_group": "P3m1 (156)", "cell_ang": [[4.323, 0.0, 0.0], [2.162, 3.744, 0.0], [0.0, 0.0, 50.929]], "atoms_ang": ["Zn 0.000 0.000 -0.012", "Te 0.000 0.000 2.685", "Zn 4.323 2.496 3.624", "Te 4.323 2.496 6.321", "Zn 2.162 1.248 7.260", "Te 2.162 1.248 9.957", "Zn 0.000 0.000 10.896", "Te 0.000 0.000 13.594", "Zn 4.323 2.496 14.532", "Te 4.323 2.496 17.230", "Zn 2.162 1.248 18.168", "Te 2.162 1.248 20.865", "Zn 0.000 0.000 21.806", "Te 0.000 0.000 24.512", "Zn 2.162 1.248 25.456", "Te 2.162 1.248 28.161", "Zn 0.000 0.000 29.102", "Te 0.000 0.000 31.798", "Zn 4.323 2.496 32.736", "Te 4.323 2.496 35.434", "Zn 2.162 1.248 36.372", "Te 2.162 1.248 39.070", "Zn 0.000 0.000 40.008", "Te 0.000 0.000 42.706", "Zn 4.323 2.496 43.644", "Te 4.323 2.496 46.342", "Zn 2.162 1.248 47.280", "Te 2.162 1.248 49.978"]}, "run_times": ["r²SCAN relaxation of the perfect crystal, in the DFT code (2 atoms): 9 s on 8 vCPUs (AMD EPYC).", "r²SCAN relaxation of a fault, with single points of it and of the perfect crystal, in the DFT code (28 atoms): 187 s on 16 vCPUs (Intel Xeon 6975P-C).", "HSE06 single points on r²SCAN's structures, in the DFT code (28 atoms): 415 s on 16 vCPUs (AMD EPYC).", "PBEsol search for the perfect crystal's volume, in the DFT code (2 atoms): 5 s on 8 vCPUs (AMD EPYC).", "PBEsol single points on r²SCAN's structures, in the DFT code (28 atoms): 88 s on 16 vCPUs (Intel Xeon).", "LDA search for the perfect crystal's volume, in the DFT code (2 atoms): 3 s on 8 vCPUs (AMD EPYC).", "LDA single points on r²SCAN's structures, in the DFT code (28 atoms): 82 s on 16 vCPUs (Intel Xeon 6975P-C).", "TASK single points on r²SCAN's structures, in the DFT code (28 atoms): 200 s on 16 vCPUs (AMD EPYC)."]}